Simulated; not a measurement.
{"formula": "Sc3WRu4", "space_group": "R-3m", "property": "electric field gradients and quadrupole couplings", "method": {"name": "r²SCAN", "program": "dft", "known_error": "In our tests on 74 crystals, 83 quadrupole couplings of various elements lay typically 10% from the measured ones, and within 25% four times in five, though small ones can be far off."}, "notes": ["The gradients are for atoms at rest. Vzz is the tensor's principal value of largest size. A coupling is the size of eQVzz/h, for the isotope's tabulated quadrupole moment Q (Stone, IAEA, INDC(NDS)-0833, 2021). A site's number counts its element's sites in the structure's order.", "Spin–orbit coupling is left out, which can move the gradients at and beside W. In our tests it moved some heavy elements' by next to nothing, and Bi's in Bi₂Se₃ by over half.", "We haven't compared a gradient at W with measurement, so the known error doesn't cover it."], "caution": "Some of these results are doubtful; see the notes after them.", "values": {"sites": {"Sc1": {"Vzz_1e21_V_per_m2": 0.43, "asymmetry": 0.0, "Vzz_axis": "along c (towards a neighbouring Ru)", "isotope": "45Sc", "quadrupole_coupling_size_MHz": 2.3, "highest_NQR_line_MHz": 0.492}, "Sc2": {"Vzz_1e21_V_per_m2": -0.2, "asymmetry": 0.0, "Vzz_axis": "along c (towards a neighbouring Ru)", "isotope": "45Sc", "quadrupole_coupling_size_MHz": 1.09, "highest_NQR_line_MHz": 0.233}, "W": {"Vzz_1e21_V_per_m2": -3.58, "asymmetry": 0.0}, "Ru1": {"Vzz_1e21_V_per_m2": 0.85, "asymmetry": 0.0, "isotope": "101Ru", "quadrupole_coupling_size_MHz": 9.49, "highest_NQR_line_MHz": 2.85}, "Ru2": {"Vzz_1e21_V_per_m2": -0.73, "asymmetry": 0.0, "isotope": "101Ru", "quadrupole_coupling_size_MHz": 8.15, "highest_NQR_line_MHz": 2.45}}}, "structure": {"cell": {"a": 4.475, "c": 21.931}, "sites": [["Sc", "3a", 0, 0, 0], ["Sc", "6c", 0, 0, 0.2514], ["W", "3b", 0, 0, 0.5], ["Ru", "6c", 0, 0, 0.1299], ["Ru", "6c", 0, 0, 0.3805]], "relaxed_in": "r²SCAN", "starting_structure": "a guess, made by putting other elements into another crystal's structure, and relaxing or resizing it with learned potentials"}, "ground_state": {"method": "r²SCAN", "program": "dft", "energy_above_hull_meV_per_atom": 0, "magnetic_order": "none"}, "notes_on_the_results": {"notes": ["At W, Ru1 and Ru2, a coarser mesh of k-points may change the gradient by up to a quarter, or by 0.04 × 10²¹ V/m² where it is small."]}, "run_times": {"this_property": ["r²SCAN single point with electric field gradients (8 atoms, 2,916 k-points): 14 s on 16 vCPUs (AMD EPYC).", "r²SCAN single point with electric field gradients (8 atoms, 1,372 k-points): 23 s on 4 vCPUs (AMD EPYC).", "Together these used 5.3 vCPU-minutes."]}}